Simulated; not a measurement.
{"formula": "Ba5InGa5", "space_group": "P-6m2", "property": "plasma frequency and Fermi velocity", "method": {"name": "r²SCAN", "program": "The DFT code and BoltzTraP2 26.3.1", "known_error": "In our tests on 28 metals, its plasma frequencies missed the measured ones by 13% in the median and were mostly too high, most of all in the magnets Fe and FeSn, at 1.7 and 2.6 times the measured."}, "notes": ["BoltzTraP2 interpolated the bands from 336 irreducible k-points. The sums over the Fermi surface are at 300 K, without spin–orbit coupling. The plasma frequency is Drude's, unscreened. All electrons are taken to have one mean free path λ, which isn't calculated. Correlations that make electrons heavier are left out."], "structure": {"cell": {"a": 6.195, "c": 10.706}, "sites": [["Ba", "1a", 0, 0, 0], ["Ba", "2h", "1/3", "2/3", 0.334], ["Ba", "2i", "2/3", "1/3", 0.2005], ["In", "1c", "1/3", "2/3", 0], ["Ga", "2g", 0, 0, 0.3502], ["Ga", "3k", 0.806, 0.194, 0.5]], "relaxed_in": "r²SCAN", "starting_structure": "a calculated one from the Alexandria database"}, "values": {"plasma_frequency_eV": 2.04, "rms_fermi_velocity_1e5_m_per_s": 3.4, "resistivity_times_mean_free_path_1e-16_ohm_m2": 45.0, "lowest_plasma_frequency_eV": 2.04, "highest_plasma_frequency_eV": 2.05, "resistivity_times_mean_free_path_along_best_axis_1e-16_ohm_m2": 41.6, "resistivity_times_mean_free_path_along_worst_axis_1e-16_ohm_m2": 53.9}, "ground_state": {"method": "r²SCAN", "program": "dft", "energy_above_hull_meV_per_atom": 14, "magnetic_order": "none"}, "notes_on_the_results": {"notes": ["The plasma frequency is 2.04 eV in the ab plane and 2.05 along c, with a root mean square of 2.04. On their own k-mesh, these sums have 0.45 states per eV and atom at the Fermi level.", "The resistivity times λ is 41.6 × 10⁻¹⁶ Ω m² in the ab plane and 53.9 along c, with a harmonic mean of 45.0."]}, "run_times": {"this_property": ["r²SCAN single point with band energies (11 atoms, 196 k-points, bands at 30 k-points): 29 s on 4 vCPUs (AMD EPYC).", "r²SCAN single point with band energies, 6 runs (11 atoms, 196 k-points): from 17 s (bands at 64 k-points) to 39 s (bands at 320 k-points) on 16 vCPUs (AMD EPYC), summing to 2.9 min.", "BoltzTraP2, band interpolation and Boltzmann transport, 4 runs (11 atoms, 6 bands): from 2 s (30 irreducible k-points) to 3 s (336 irreducible k-points) on 4 vCPUs (Intel Xeon), summing to 9 s.", "Together these used 49 vCPU-minutes."]}}